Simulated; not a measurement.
{"formula": "CaRh6As4", "space_group": "P-6m2", "property": "electron–phonon coupling and superconductivity", "method": {"name": "Harmonic phonons and their coupling to the electrons by linear response in r²SCAN, without spin–orbit coupling, and then the isotropic Eliashberg equations, with an assumed μ* of 0.13, the conventional value (arXiv:cond-mat/9604124), which we take at the phonons' root mean square energy", "program": "dft", "known_error": "In our tests on 39 superconductors it gave 0.3 to 5.5 times the measured transition temperature, and typically 1.3 times, on 20 its λ was typically 1.5 times the value inferred from experiment, and a few metals that hardly superconduct, or don't, got transitions of up to 12 K."}, "notes": ["The mesh of phonons stands for a supercell 11 Å wide. The electrons' smearing of 0.4 eV, with which the phonons were calculated, can hide a weak charge-density wave. For the sums over the Fermi surface, the phonons and their coupling were interpolated onto a much denser mesh.", "Our own script gets the gap at 0 K, which is Δ and not 2Δ, from the isotropic transition by Mitrović's fit, the coherence length from that gap, and the penetration depth from λ and the plasma energy, as means over directions for a crystal without defects."], "values": {"electron_phonon_coupling_lambda": 0.52, "lambda_by_the_element_that_moves": {"Ca": 0.03, "Rh": 0.35, "As": 0.14}, "three_lowest_branches_share_of_lambda_percent": 19, "most_strongly_coupled_share_of_the_zone_that_gives_half_of_lambda_percent": 46, "superconducting_temperature_K": 1.4, "superconducting_temperature_at_other_mu_star_K": {"0.10": 2.3, "0.16": 0.76}, "superconducting_temperature_anisotropic_K": 1.5, "superconducting_temperature_by_mcmillans_formula_K": 1.6, "superconducting_temperature_by_allen_and_dynes_formula_K": 1.6, "superconducting_gap_meV": 0.21, "gap_spread_percent": 45, "london_penetration_depth_nm": 79, "coherence_length_nm": 220, "sommerfeld_coefficient_with_phonon_enhancement_mJ_per_K2_per_mol_of_formula_units": 19, "states_of_both_spins_at_fermi_level_per_eV_per_atom": 0.49, "plasma_energy_eV": 3.1, "root_mean_square_fermi_speed_1e6_m_per_s": 0.34, "coupling_weighted_logarithmic_mean_phonon_energy_meV": 15, "coupling_weighted_root_mean_square_phonon_energy_meV": 18, "lambda_times_mean_square_phonon_energy_meV2": 160, "phonon_energy_below_which_half_of_lambda_lies_meV": 16, "highest_phonon_energy_meV": 33}, "structure": {"cell": {"a": 7.229, "c": 3.772}, "sites": [["Ca", "1a", 0, 0, 0], ["Rh", "3j", 0.5347, 0.4653, 0], ["Rh", "3k", 0.1999, 0.8001, 0.5], ["As", "1c", "1/3", "2/3", 0], ["As", "3k", 0.8118, 0.1882, 0.5]], "relaxed_in": "r²SCAN", "starting_structure": "a measured one from the Crystallography Open Database"}, "ground_state": {"method": "r²SCAN", "program": "dft", "energy_above_hull_meV_per_atom": 0, "magnetic_order": "none"}, "notes_on_the_results": {"notes": ["The anisotropic transition temperature is from equations that let the gap vary over the Fermi surface, and follow the density of states away from the Fermi level. At a quarter of that temperature, the middle 90% of the states at the Fermi level have gaps of 0.18 to 0.28 meV, a spread of 45% of their mean.", "With an eighth of the points on the mesh for the Fermi surface, λ comes out 7% lower, and the transition 0.4 K lower. The density of states on the mesh for the Fermi surface is 4% above the converged one, so λ is probably about as much too high. The figure that is given for the states at the Fermi level is the converged one, and not the mesh's. The phonons' own mesh wasn't refined. At q = (0, 0, 0.5) and q = (0.5, 0, 0.5) in the reciprocal axes of the cell that is given, where a distortion would double the primitive cell, the phonons are merely interpolated, so an instability there could be missed."]}, "run_times": {"this_property": ["r²SCAN single point, 2 runs (11 atoms): 11 s (96 k-points) and 27 s (637 k-points) on 4 vCPUs (AMD EPYC).", "r²SCAN relaxation (11 atoms, 250 k-points, 2 steps): 22 s on 4 vCPUs (AMD EPYC).", "r²SCAN DFPT electron–phonon coupling with its ground state, Boltzmann resistivity and Eliashberg equations (11 atoms, 324 k-points, 12-point q-mesh, 6,144-point fine k- and q-mesh): 48 min on 60 vCPUs (AMD EPYC).", "Together these used 48 vCPU-hours."]}}